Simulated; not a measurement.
{"series": "Mo adatoms on faces of Ir", "what_changes": "the face", "about": "These values are gathered from the members' own records, and the series may have further members that aren't given here. A pair of members is compared in the methods that have both. The methods disagree on it if two put it in opposite orders, each by more than any stated margin, and it's otherwise too close to tell if one is within that margin. Signs are counted likewise. A percentage is null where the mean size is within the margin. Agreement between methods doesn't show that they're right.", "quantities": [{"quantity": "barrier for hopping, in the easiest direction, in eV", "methods_and_checks": ["Plane-wave PAW in the DFT code. Sites and paths were searched on a learned potential that was corrected to each member's first method, and were converged in every semilocal one, while any hybrid's values are single points. A barrier for hopping is the highest saddle on the lowest route that was found from the adatom's lowest site to a copy of it, less that site's energy. On flat faces, mostly of metals, r²SCAN+rVV10's barriers have a median error of 26% against 87 measurements, which misses our mark of 20%."], "members": [{"member": "Ir(100)", "r²SCAN+rVV10": 1.352, "PBEsol": 1.366, "RPBE": 1.252}, {"member": "Ir(110)", "note": "Its own record lists a doubt.", "PBEsol": 0.862, "r²SCAN+rVV10": 0.799, "RPBE": 0.786}, {"member": "Ir(111)", "r²SCAN+rVV10": 0.575, "PBEsol": 0.589, "RPBE": 0.558}], "agreement": {"margin": 0.02, "all methods": {"on_each_member's_sign": {"agree": 3, "disagree": 0}, "on_each_pair's_order": {"agree": 3, "disagree": 0}}, "PBEsol against r²SCAN+rVV10": {"on_each_member's_sign": {"agree": 3, "disagree": 0}, "on_each_pair's_order": {"agree": 3, "disagree": 0}, "mean_difference": 0.0303, "mean_absolute_difference_as_percent_of_the_mean_size": 3.3, "mean_absolute_difference_in_changes_between_members_as_percent_of_their_mean_size": 6.3}, "RPBE against r²SCAN+rVV10": {"on_each_member's_sign": {"agree": 3, "disagree": 0}, "on_each_pair's_order": {"agree": 3, "disagree": 0}, "mean_difference": -0.0433, "mean_absolute_difference_as_percent_of_the_mean_size": 4.8, "mean_absolute_difference_in_changes_between_members_as_percent_of_their_mean_size": 11.2}}}, {"quantity": "barrier for exchange with a surface atom, in eV", "methods_and_checks": ["Plane-wave PAW in the DFT code. Sites and paths were searched on a learned potential that was corrected to each member's first method, and were converged in every semilocal one, while any hybrid's values are single points. In an exchange the adatom takes a surface atom's place, and that atom becomes the adatom. On flat faces, mostly of metals, r²SCAN+rVV10's barriers have a median error of 26% against 87 measurements, which misses our mark of 20%."], "members": [{"member": "Ir(100)", "r²SCAN+rVV10": 1.017, "PBEsol": 1.138, "RPBE": 0.889}, {"member": "Ir(110)", "note": "Its own record lists a doubt.", "PBEsol": 0.933, "r²SCAN+rVV10": 0.89, "RPBE": 0.811}], "agreement": {"margin": 0.02, "all methods": {"on_each_member's_sign": {"agree": 2, "disagree": 0}, "on_each_pair's_order": {"agree": 1, "disagree": 0}}, "PBEsol against r²SCAN+rVV10": {"on_each_member's_sign": {"agree": 2, "disagree": 0}, "on_each_pair's_order": {"agree": 1, "disagree": 0}, "mean_difference": 0.082, "mean_absolute_difference_as_percent_of_the_mean_size": 8.6, "mean_absolute_difference_in_changes_between_members_as_percent_of_their_mean_size": 61.4}, "RPBE against r²SCAN+rVV10": {"on_each_member's_sign": {"agree": 2, "disagree": 0}, "on_each_pair's_order": {"agree": 1, "disagree": 0}, "mean_difference": -0.103, "mean_absolute_difference_as_percent_of_the_mean_size": 10.9, "mean_absolute_difference_in_changes_between_members_as_percent_of_their_mean_size": 38.6}}}, {"quantity": "adsorption energy, in eV", "methods_and_checks": ["Plane-wave PAW in the DFT code. Sites and paths were searched on a learned potential that was corrected to each member's first method, and were converged in every semilocal one, while any hybrid's values are single points. An adsorption energy is from the clean slab and the free atom, and is negative where the atom binds. Against 26 measured adsorption energies of metal atoms, nearly all on metals, r²SCAN+rVV10's median error is 26% (0.53 eV; always guessing the measured median gives 15%), and it binds too strongly in 21. That misses our mark of 10%."], "members": [{"member": "Ir(100)", "r²SCAN+rVV10": -6.047, "PBEsol": -6.997, "RPBE": -5.622}, {"member": "Ir(110)", "note": "Its own record lists a doubt.", "PBEsol": -6.976, "r²SCAN+rVV10": -5.9, "RPBE": -5.491}, {"member": "Ir(111)", "r²SCAN+rVV10": -4.831, "PBEsol": -5.839, "RPBE": -4.587}], "agreement": {"margin": 0.02, "all methods": {"on_each_member's_sign": {"agree": 3, "disagree": 0}, "on_each_pair's_order": {"agree": 3, "disagree": 0}}, "PBEsol against r²SCAN+rVV10": {"on_each_member's_sign": {"agree": 3, "disagree": 0}, "on_each_pair's_order": {"agree": 3, "disagree": 0}, "mean_difference": -1.01, "mean_absolute_difference_as_percent_of_the_mean_size": 18.1, "mean_absolute_difference_in_changes_between_members_as_percent_of_their_mean_size": 10.4}, "RPBE against r²SCAN+rVV10": {"on_each_member's_sign": {"agree": 3, "disagree": 0}, "on_each_pair's_order": {"agree": 3, "disagree": 0}, "mean_difference": 0.359, "mean_absolute_difference_as_percent_of_the_mean_size": 6.4, "mean_absolute_difference_in_changes_between_members_as_percent_of_their_mean_size": 14.9}}}]}